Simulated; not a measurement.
{"formula": "LiPbP3O9", "space_group": "P-1", "property": "dielectric response", "method": {"name": "r²SCAN perturbation theory, at 0 K", "program": "dft", "known_error": "In our tests of r²SCAN on salts of Pb or Bi, without spin–orbit coupling, the static permittivity was typically 17% from the measured one and up to 68% (12 crystals), and no electronic permittivity under 10 was compared with a measurement."}, "notes": ["The indices and the reflectance, at normal incidence, hold well below the gap and above the vibrations, and the polarisability is by Clausius and Mossotti's relation. A single permittivity is a mean over directions, and the single index and the reflectance follow from the mean electronic permittivity. The principal indices are listed lowest first, and the birefringence is their spread.", "Tensors have x along a and y in the plane of a and b, and a Born tensor is that of the atom at its site's listed position, with a row for each direction of the field. An element's sites are numbered in the structure's order.", "The listed frequencies are harmonic, at Γ and transverse, with each degenerate set given once. Stability away from Γ wasn't calculated.", "The remaining notes are on the crystal's structure and ground state.", "The gap in r²SCAN is typically 20 to 30% too narrow, by our tests.", "With spin–orbit coupling a gap in r²SCAN is usually too narrow, so it needn't be nearer the real one than the gap without."], "structure": {"cell": {"a": 6.793, "b": 7.267, "c": 7.432, "alpha": 83.64, "beta": 79.53, "gamma": 82.07}, "sites": [["Li", "2i", 0.04, 0.1739, 0.1724], ["Pb", "2i", 0.4754, 0.7699, 0.8476], ["P", "2i", 0.0857, 0.6132, 0.2163], ["P", "2i", 0.2664, 0.842, 0.4395], ["P", "2i", 0.3489, 0.2808, 0.7719], ["O", "2i", 0.1262, 0.7464, 0.0491], ["O", "2i", 0.1415, 0.4098, 0.2027], ["O", "2i", 0.1494, 0.3517, 0.6924], ["O", "2i", 0.18, 0.6675, 0.3829], ["O", "2i", 0.2047, 0.8498, 0.6417], ["O", "2i", 0.233, 0.0095, 0.3103], ["O", "2i", 0.3243, 0.1138, 0.908], ["O", "2i", 0.4332, 0.4334, 0.8417], ["O", "2i", 0.4922, 0.2255, 0.5839]], "relaxed_in": "r²SCAN", "starting_structure": "a measured one from the Crystallography Open Database"}, "values": {"static_permittivity": 10.6, "electronic_permittivity": 2.89, "ionic_permittivity": 7.68, "refractive_index": 1.7, "principal_refractive_indices": [1.679, 1.71, 1.71], "birefringence": 0.031, "reflectance_below_the_gap": 0.067, "electronic_polarisability_Å3_per_formula_unit": 16.4, "static_permittivity_tensor": [[11.2, 0.3, 0.36], [0.3, 12.8, -0.43], [0.36, -0.43, 7.74]], "electronic_permittivity_tensor": [[2.89, 0.02, 0.05], [0.02, 2.92, -0.02], [0.05, -0.02, 2.87]], "born_charges_e": [{"site": "Li", "mean": 1.21, "tensor": [[1.33, -0.06, -0.02], [-0.06, 1.14, -0.09], [-0.05, -0.08, 1.16]]}, {"site": "Pb", "mean": 3.31, "tensor": [[3.21, 0.12, 0.2], [0.1, 3.77, -0.17], [0.29, -0.28, 2.96]]}, {"site": "P1", "mean": 3.75, "tensor": [[4.28, -0.08, -0.35], [0.11, 3.56, 0.54], [0.33, -0.13, 3.41]]}, {"site": "P2", "mean": 3.57, "tensor": [[3.18, 0.59, 0.3], [-0.1, 3.45, -0.24], [-0.18, 0.54, 4.07]]}, {"site": "P3", "mean": 3.65, "tensor": [[4.17, -0.44, 0.38], [0.06, 3.32, 0.04], [-0.13, 0.28, 3.46]]}, {"site": "O1", "mean": -1.6, "tensor": [[-1.67, -0.18, 0.51], [-0.1, -1.2, 0.25], [0.36, 0.51, -1.92]]}, {"site": "O2", "mean": -1.6, "tensor": [[-1.54, 0.38, 0.08], [0.3, -2.27, -0.15], [0.05, -0.11, -0.99]]}, {"site": "O3", "mean": -1.93, "tensor": [[-3.65, 0.77, 0.15], [0.6, -1.08, 0.04], [0.04, 0.07, -1.07]]}, {"site": "O4", "mean": -1.79, "tensor": [[-1.8, -1.07, -0.87], [-0.79, -1.8, -0.66], [-0.77, -0.71, -1.78]]}, {"site": "O5", "mean": -1.7, "tensor": [[-1.47, 0.03, -0.34], [0.13, -0.99, 0.02], [-0.32, -0.05, -2.66]]}, {"site": "O6", "mean": -1.57, "tensor": [[-1.29, -0.12, 0.05], [-0.07, -1.86, 0.73], [0.19, 0.49, -1.54]]}, {"site": "O7", "mean": -1.77, "tensor": [[-1.28, 0.1, -0.31], [-0.08, -2.38, 0.19], [-0.15, 0.17, -1.63]]}, {"site": "O8", "mean": -1.79, "tensor": [[-1.44, -0.49, -0.35], [-0.59, -2.49, -0.08], [-0.36, -0.21, -1.45]]}, {"site": "O9", "mean": -1.74, "tensor": [[-2.02, 0.47, 0.58], [0.49, -1.18, -0.43], [0.72, -0.49, -2.01]]}], "infrared_active_frequencies_cm-1": [76, 84, 88, 93, 117, 131, 170, 175, 197, 217, 247, 259, 297, 321, 328, 341, 368, 379, 399, 438, 448, 459, 499, 516, 529, 556, 571, 691, 720, 764, 873, 1007, 1052, 1080, 1091, 1143, 1178, 1244, 1288], "permittivity_that_each_adds": [1.41, 1.13, 0.37, 1.41, 0.69, 0.07, 0.06, 0.01, 0.0, 0.05, 0.11, 0.38, 0.07, 0.1, 0.18, 0.06, 0.01, 0.06, 0.02, 0.02, 0.11, 0.53, 0.01, 0.07, 0.03, 0.0, 0.03, 0.04, 0.06, 0.01, 0.17, 0.12, 0.07, 0.01, 0.02, 0.02, 0.06, 0.08, 0.02], "other_optical_frequencies_cm-1": [49, 63, 68, 78, 85, 103, 115, 133, 139, 160, 175, 188, 209, 262, 268, 296, 308, 323, 325, 357, 381, 403, 432, 453, 476, 488, 527, 536, 559, 578, 705, 728, 759, 872, 1009, 1056, 1084, 1095, 1165, 1186, 1229, 1254], "highest_polar_longitudinal_frequency_cm-1": 1329}, "ground_state": {"method": "r²SCAN", "program": "dft", "energy_above_hull_meV_per_atom": 1, "magnetic_order": "none"}, "notes_on_the_results": {"notes": ["Of the 7.68 that the ions add to the mean permittivity, 1.41 comes from the vibration at 76 cm⁻¹ (kinetic energy 50% Pb, 30% O and 16% P), 1.41 from that at 93 cm⁻¹ (43% O, 37% Pb and 18% P) and 1.13 from that at 84 cm⁻¹ (49% Pb, 32% O and 17% P). The polar vibrations' mean frequency, weighted by what each adds and taken over inverse squares, is 105 cm⁻¹.", "The lowest optical vibration's kinetic energy is 95% Pb, and the highest one's 55% O and 45% P.", "The structure's symmetry forbids piezoelectricity."]}, "run_times": {"this_property": ["r²SCAN DFPT Γ-point phonons, permittivity and Born charges with their ground state (28 atoms, 36 k-points, further k-points of its own for the field's response): 2.4 min on 16 vCPUs (Intel Xeon)."]}}